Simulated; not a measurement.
{"formula": "SrCu2CdF8", "space_group": "I-4", "property": "band gap", "method": {"name": "HSE06, without phonons or spin–orbit coupling", "program": "dft", "known_error": "In our tests on 44 magnetic insulators of 3d metals, HSE06 missed the measured gap, mostly an edge of absorption, by 0.7 eV on average, and was usually too wide."}, "notes": ["The least direct gap is taken within one spin.", "Excitations within a partly filled d shell can absorb light far below this gap.", "Coordinates of k are in the reciprocal axes of the conventional cell.", "The remaining notes are on the crystal's structure and ground state.", "r²SCAN can choose the wrong magnetic order, or give one to a crystal that really has none."], "structure": {"cell": {"a": 5.526, "c": 10.478}, "sites": [["Sr", "2a", 0, 0, 0], ["Cu", "2b", 0, 0, 0.5], ["Cu", "2c", 0, 0.5, 0.25], ["Cd", "2d", 0, 0.5, 0.75], ["F", "8g", 0.1274, 0.2964, 0.5588], ["F", "8g", 0.1586, 0.7868, 0.1977]], "relaxed_in": "r²SCAN", "starting_structure": "a calculated one from the Alexandria database"}, "values": {"band_gap_eV": 4.95, "gap_type": "between opposite spins", "valence_top_at": "Γ", "conduction_bottom_at": "zone-boundary point k = (0.5, 0.5, 0)", "least_direct_gap_eV": 5.05, "least_direct_gap_at": "zone-boundary point k = (0.5, 0.5, 0)", "sizes_of_the_largest_moments_within_atomic_spheres_μB": {"Cu": 0.82}}, "ground_state": {"method": "r²SCAN", "program": "dft", "energy_above_hull_meV_per_atom": 82, "band_gap_eV": 1.76, "magnetic_order": "ferrimagnetic"}, "notes_on_the_results": {"notes": ["The valence top is in the spin of the negative moments, and the conduction bottom in the other.", "The remaining notes are on the crystal's structure and ground state.", "Its opposed Cu moments are equal, as in an antiferromagnet, and it counts as ferrimagnetic only because no symmetry relates their sites."]}, "run_times": {"this_property": ["HSE06 single point (12 atoms, 4×4×4 k-mesh, spin-polarised): 55 s on 16 vCPUs (Intel Xeon)."]}}